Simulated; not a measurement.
{"formula": "Ni3Sb4O6F6", "space_group": "I-43m", "property": "lattice thermal conductivity", "of": {"temperature_K": 600}, "method": {"name": "the phonons' Boltzmann equation by relaxation times, with three-phonon and isotope scattering but none by spins, and wave-like tunnelling between branches, on forces from r²SCAN+U", "program": "The DFT code and phono3py 4.13, with our own scripts for the force constants", "known_error": "In our tests near 300 K, some in PBEsol, crystals that were too anharmonic for this method or had imaginary modes came out at 0.3 to 4 times the measured value."}, "notes": ["The forces are those of the antiferromagnetic state that was calculated, at 0 K. Heat that the spins carry is left out, and so is their scattering of phonons. That scattering would lower the lattice's part, above all where the spins are disordered. In our test at 300 K, MnF₂, MnO and MnTe, and NiO and Fe₂O₃ with a U, came out at 0.7 to 1.4 times their measured conductivities, but Cr₂O₃ at 3.4 times.", "The values leave out spin–orbit coupling.", "The remaining notes are on the crystal's structure and ground state.", "In our tests on oxides of divalent Mn or Ni, the gap in r²SCAN with a U was mostly too narrow, by up to 1.8 eV.", "r²SCAN+U can choose the wrong magnetic order, or give one to a crystal that really has none."], "caution": "Some of these results are doubtful; see the notes after them.", "values": {"conductivity_W_per_m_K": null}, "structure": {"cell": {"a": 8.104}, "sites": [["Ni", "6b", 0, 0.5, 0.5], ["Sb", "8c", 0.1622, 0.1622, 0.1622], ["O", "12e", 0.251, 0, 0], ["F", "12d", 0.25, 0.5, 0]], "relaxed_in": "r²SCAN+U (U = 2.4 eV on Ni)", "starting_structure": "a measured one from the Crystallography Open Database"}, "ground_state": {"method": "r²SCAN+U", "program": "dft", "energy_above_hull_meV_per_atom": 0, "magnetic_order": "antiferromagnetic"}, "notes_on_the_results": {"notes": ["The conductivity isn't settled, since the fitted force constants give imaginary phonons, among them one of 6i cm⁻¹ at Γ, with 53% of its kinetic energy on F, 33% on Sb and 14% on O, which may be the fit's error or a real instability.", "With the imaginary modes simply left out, phono3py gives 1.1 W/(m K) at 600 K, as a mean over directions. That is by relaxation times and tunnelling, and without four-phonon scattering. It may be far off, and counts as no value. In our test in DFT, five real crystals with modes of up to 110i cm⁻¹ came out at 0.3 to 1.9 times their measured conductivities.", "Its harmonic spectrum, by frozen waves, leaves it unsettled whether any mode is imaginary. The lowest came out at 11i cm⁻¹ at H."]}, "run_times": {"this_property": ["Drawing of randomly displaced supercells: 2 s on 4 vCPUs (AMD EPYC).", "r²SCAN+U single point, 30 runs (spin-polarised): from 46 s (114 atoms, 4 k-points) to 2.4 min (190 atoms, 4 k-points) on 16 vCPUs (AMD EPYC), summing to 38 min.", "PBEsol+U single point (38 atoms, 3×3×3 k-mesh, spin-polarised): 25 s on 4 vCPUs (AMD EPYC).", "PBEsol+U single point (38 atoms, 5×5×5 k-mesh, spin-polarised): 18 s on 16 vCPUs (AMD EPYC).", "PBEsol+U relaxation (38 atoms, 3×3×3 k-mesh, spin-polarised, 6 steps): 17 s on 16 vCPUs (AMD EPYC).", "PBEsol+U single point with band energies, 2 runs (38 atoms, 5×5×5 k-mesh, spin-polarised): 77 s (bands at 15 k-points) and 83 s (bands at 26 k-points) on 16 vCPUs (AMD EPYC).", "PBEsol+U DFPT permittivity and Born charges with their ground state (38 atoms, 3×3×3 k-mesh, 4×4×4 k-mesh for the field's response in a reduced basis, spin-polarised): 7.0 min on 16 vCPUs (AMD EPYC).", "phono3py, harmonic phonons, after a fit of force constants to given forces (19 atoms, 343 q-points): 25 s on 16 vCPUs (AMD EPYC).", "phono3py, phonon Boltzmann transport by relaxation times with three-phonon scattering, after a fit of force constants to given forces (19 atoms, 343 q-points): 51 s on 16 vCPUs (AMD EPYC).", "Together these used 13 vCPU-hours."]}}